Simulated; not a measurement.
{"formula": "Y6MgCu2", "space_group": "Immm", "property": "magnetic ground state among collinear orders", "method": {"name": "r²SCAN", "program": "dft", "known_error": "On metals with no moment on V to Ni or in an f shell in our tests, it told rightly whether a magnet has a net moment or is an antiferromagnet in 4 of 7, gave moments to 7 of 18 that have no magnetic order, and made weak magnets' moments several times too large. Its competing phases and elements may have used any of our builds. Put on one zero, their energies agreed within 0.13 meV per atom in nine of ten, but about one magnetic run in fifty ended in another state."}, "notes": ["The moments are spins alone, and a site's is that within a sphere whose radius is about 0.4 of its atom's shortest bond.", "A label such as Y1 counts that element's sites, in the structure's order."], "caution": "Some of these results are doubtful; see the notes after them.", "structure": {"cell": {"a": 9.522, "b": 9.875, "c": 10.33}, "sites": [["Y", "8l", 0, 0.1989, 0.2353], ["Y", "8m", 0.3048, 0, 0.3212], ["Y", "8n", 0.2886, 0.1836, 0], ["Mg", "2a", 0, 0, 0], ["Mg", "2c", 0.5, 0.5, 0], ["Cu", "4g", 0, 0.3516, 0], ["Cu", "4j", 0.5, 0, 0.119]], "relaxed_in": "r²SCAN", "starting_structure": "a calculated one from the Alexandria database"}, "values": {"magnetic_order": "ferromagnetic", "kind_of_order_is_decided_in_this_method": false, "net_moment_μB_per_formula_unit": 0.64, "magnetisation_T": 0.031, "site_moments_μB": {"Y1": 0.05, "Y2": 0.05, "Cu1": 0.05}, "spin_polarisation_at_fermi_level_percent": -1, "list_of_orders": [{"order": "parallel spins", "energy_meV_per_magnetic_atom": 0}, {"order": "no moments", "energy_meV_per_magnetic_atom": 3.3}]}, "ground_state": {"method": "r²SCAN", "program": "dft", "energy_above_hull_meV_per_atom": 23}, "notes_on_the_results": {"notes": ["By their coarse meshes of k-points, the list's energies can be several meV off.", "The polarisation is averaged over about 0.1 eV, and is negative since it favours the minority spin.", "The magnetic order is undecided, since the lowest states are too close to rank with confidence. One of them has no moments, and the values are for another. DFT often gives a metal weak moments that the real one lacks, so this one's may not be real.", "This is the lowest state found from eight collinear starts. The list's distances and energies, per magnetic atom, are from rougher runs with fewer k-points, on the structure relaxed from parallel spins. With the full k-points, and relaxed only where that promised a gain, the best other state lies 3.3 meV per magnetic atom higher. The atoms that count as magnetic here are 2/3 of the Y and half of the Cu."]}}